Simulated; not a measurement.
{"formula": "Ba3Te4O11", "space_group": "P-1", "property": "elastic stiffness", "method": {"name": "r²SCAN, from the stresses under strains of about 1% with the atoms relaxed, at 0 K", "program": "dft", "known_error": "In our tests of r²SCAN on semiconductors and insulators without moments, the bulk modulus was typically 6% from the measured one (167 crystals), and the shear modulus 4%, mostly too high (57)."}, "notes": ["The constants are the independent ones, in Voigt's notation, with x along a and y in the plane of a and b.", "The first three moduli are a polycrystal's, as Hill's means of Reuss's and Voigt's bounds, and they give the sound speeds and the Debye temperature. The hydrostatic bulk modulus is a single crystal's, in the limit of zero pressure. The minimum conductivity is Cahill's estimate of what vibrations alone would carry in the same solid fully disordered, at high temperature, and isn't the crystal's.", "An elastically stable crystal can still have unstable vibrations.", "The values leave out spin–orbit coupling.", "The remaining notes are on the crystal's structure and ground state.", "The gap in r²SCAN is typically 20 to 30% too narrow, by our tests."], "structure": {"cell": {"a": 7.948, "b": 9.518, "c": 10.079, "alpha": 97.93, "beta": 110.9, "gamma": 103.06}, "sites": [["Ba", "2i", 0.1416, 0.4089, 0.1767], ["Ba", "2i", 0.2839, 0.5432, 0.6269], ["Ba", "2i", 0.3097, 0.015, 0.1131], ["Te", "2i", 0.0497, 0.7596, 0.2829], ["Te", "2i", 0.0776, 0.8773, 0.7029], ["Te", "2i", 0.4391, 0.1935, 0.5387], ["Te", "2i", 0.4716, 0.3078, 0.943], ["O", "2i", 0.0039, 0.0573, 0.1535], ["O", "2i", 0.0581, 0.6771, 0.1082], ["O", "2i", 0.0657, 0.602, 0.3721], ["O", "2i", 0.1474, 0.2787, 0.4129], ["O", "2i", 0.2097, 0.7601, 0.8051], ["O", "2i", 0.264, 0.3518, 0.8104], ["O", "2i", 0.334, 0.8658, 0.3606], ["O", "2i", 0.4, 0.3156, 0.1], ["O", "2i", 0.405, 0.1023, 0.8787], ["O", "2i", 0.4612, 0.6075, 0.3608], ["O", "2i", 0.4817, 0.2069, 0.372]], "relaxed_in": "r²SCAN", "starting_structure": "a measured one from the Crystallography Open Database"}, "values": {"bulk_modulus_GPa": 33.2, "shear_modulus_GPa": 17.7, "young_modulus_GPa": 45.1, "poisson_ratio": 0.27, "elastically_stable": true, "elastic_constants_GPa": {"C11": 55.5, "C12": 25.8, "C13": 23.4, "C22": 54.0, "C23": 11.5, "C33": 75.7, "C44": 19.5, "C55": 13.5, "C66": 20.0, "C14": 3.0, "C15": 1.0, "C16": -8.3, "C24": -0.3, "C25": -2.0, "C26": -5.8, "C34": -0.2, "C35": 6.0, "C36": 1.1, "C45": 2.4, "C46": -1.1, "C56": 1.6}, "density_g_per_cm3": 5.42, "hydrostatic_bulk_modulus_GPa": 32.3, "bulk_modulus_bounds_GPa": [32.3, 34.1], "shear_modulus_bounds_GPa": [16.5, 18.9], "universal_anisotropy_index": 0.79, "bulk_over_shear_modulus": 1.88, "young_moduli_along_x_y_z_GPa": [36.4, 41.3, 62.4], "linear_compressibilities_along_x_y_z_per_TPa": [9.75, 12.7, 8.42], "longitudinal_sound_speed_km_per_s": 3.24, "transverse_sound_speed_km_per_s": 1.81, "mean_sound_speed_km_per_s": 2.01, "debye_temperature_K": 226, "minimum_lattice_thermal_conductivity_W_per_m_K": 0.54}, "ground_state": {"method": "r²SCAN", "program": "dft", "energy_above_hull_meV_per_atom": 0, "magnetic_order": "none"}, "run_times": {"this_property": ["r²SCAN relaxation in a fixed cell for the elastic constants, 10 runs (36 atoms, 36 k-points): from 57 s to 2.6 min (both of those: 8 steps) on 16 vCPUs, summing to 15 min.", "r²SCAN relaxation in a fixed cell for the elastic constants, 3 runs (36 atoms, 36 k-points): from 4 s (5 steps) to 6 s (8 steps) on one H100 GPU, summing to 16 s.", "Together these used 4.0 vCPU-hours and 16 s of an H100."]}}